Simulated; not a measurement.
{"formula": "Tl3SbS3", "space_group": "R3m", "property": "point defect", "of": {"defect": "F on S's site"}, "method": {"name": "HSE06 supercell at one k-point, with the atoms held where r²SCAN+rVV10 left them after a search in PBEsol, and corrected for its size", "program": "VASP 6.6.1, with our DFT code for the band gap and the permittivities, and pydefect 0.10.1 for the correction"}, "notes": ["Charges from +3 to −1 were calculated, in a supercell of 56 atoms whose images lie 12.1 Å apart. There, at one mean-value k-point, away from Γ, VASP relaxed 17 defect structures with PBEsol, and then, with r²SCAN+rVV10, the best at each charge that the defect held. A relaxation stops, often at its first step in the second functional, once it is predicted to gain under 4 meV more in the first or 8 meV in the second, and that gain is counted. One that runs out of steps may have up to 50 meV left. The size correction (after Kumagai and Oba) uses a static permittivity of 18 to 24 by axis.", "Only the nearest neighbours are listed, so longer bonds may be left out.", "The remaining notes are on the crystal's structure and ground state.", "The gap in r²SCAN+rVV10 is typically 20 to 30% too narrow, by our tests.", "With spin–orbit coupling a gap in r²SCAN+rVV10 is usually too narrow, so it needn't be nearer the real one than the gap without."], "values": {"host_band_gap_eV": 1.93, "stable_charges": [1, -1], "transition_levels": [{"charges": "+1/-1", "above_valence_band_eV": 1.62, "below_conduction_band_eV": 0.32}]}, "structure": {"cell": {"a": 9.525, "c": 7.39}, "sites": [["Tl", "9b", 0.128, 0.872, 0], ["Sb", "3a", 0, 0, 0.5694], ["S", "9b", 0.13, 0.87, 0.411]], "relaxed_in": "r²SCAN+rVV10", "starting_structure": "a calculated one from the Materials Project"}, "ground_state": {"method": "r²SCAN+rVV10", "program": "our DFT code", "energy_above_hull_meV_per_atom": 0, "magnetic_order": "none"}, "notes_on_the_results": {"notes": ["VASP then ran HSE06 on four of the defect's structures and on the perfect cell, with the atoms held. Those are the states that were stable in r²SCAN or might become so, and the hybrid hasn't tested any other charge. The valence-band top is the perfect cell's highest level, moved by r²SCAN's step from its k-point to the true top, and the gap of 1.9 eV is HSE06's by our DFT code. These values leave out spin–orbit coupling, which narrows the ground state's gap by 0.32 eV.", "As the Fermi level rises through the gap, the defect's charge goes from +1 to −1. (+1/−1) lies 1.62 eV above the valence-band top and 0.32 eV below the conduction-band bottom. It takes more than one electron at once (negative U), and there the charge 0 lies 0.30 eV higher by a hydrogen-like estimate.", "Counting from the valence-band top, the study from r²SCAN+rVV10's energies, in the same gap, has (+1/−1) at 1.50 eV.", "At a charge of +1, it has 1 Sb at 2.04 Å, where S had 1 Sb at 2.44 Å, and lies 0.5 Å off the site. At a charge of −1, it has 3 Tl at 2.48 to 2.79 Å and 1 Sb at 2.66 Å, where S had 1 Sb at 2.44 Å, and lies 0.9 Å off the site, and one Sb atom has moved 0.8 Å towards the defect's site."], "on_the_method": {"known_error": "Twenty donors' levels were 0.13 eV from measured ones on average, but the eight deeper than 0.1 eV were 0.3 off and the worst 1.2."}}, "run_times": {"this_property": ["Our DFT code, r²SCAN single point, 2 runs (7 atoms): 7 s (54 k-points) and 9 s (6×6×6 k-mesh) on 4 vCPUs (AMD EPYC).", "Our DFT code, r²SCAN single point with band energies, 3 runs (7 atoms, 54 k-points): from 7 s (bands at 12 k-points) to 13 s (bands at 62 k-points) on 4 vCPUs (AMD EPYC), summing to 32 s.", "Our DFT code, HSE06 single point with band energies (7 atoms, 54 k-points, bands at 2 k-points): 30 s on 16 vCPUs (AMD EPYC).", "Our DFT code, r²SCAN single point with band energies (7 atoms, 100 k-points, bands at 4 k-points): 7 s on 4 vCPUs (AMD EPYC).", "Our DFT code, r²SCAN DFPT Γ-point phonons, permittivity and Born charges with their ground state (7 atoms, 100 k-points, further k-points of its own for the field's response): 26 s on 16 vCPUs (AMD EPYC).", "pydefect, finite-size charge corrections, 22 runs: 2 to 3 s each on 4 vCPUs, summing to 47 s.", "Its runs, timed or not, include those on the perfect crystal, and the semilocal search for the defect's structures."]}}